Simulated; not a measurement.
{"formula": "YF3", "space_group": "Pnma", "property": "relaxed structure and ground state", "method": {"name": "r²SCANh", "program": "dft", "in_general": "The crystal is relaxed with density functional theory in a plane-wave PAW code, using r²SCANh, a hybrid of r²SCAN with a tenth of exact exchange, with spin. DFT starts from a learned potential's guess (PET-MAD or PET-OMat) where that lies near the starting structure, and from the starting structure too where the guess goes far. A few collinear magnetic orders are tried wherever a moment survives, and the relaxation keeps the starting symmetry unless such an order lowers it. All this is at 0 K, for perfectly ordered crystals, without zero-point energy, spin–orbit coupling, a Hubbard U or long-range dispersion forces. Here r²SCAN relaxes each crystal first and searches its magnetic orders. r²SCANh then relaxes it again on a coarser k-mesh, and its energy is corrected to the usual mesh by the change that r²SCAN shows between the two. That leaves an error of about 2 meV per atom in an insulator, and up to 20 in a metal. Where both functionals give a crystal no moments and a gap of over 0.15 eV, and r²SCAN shows that the coarser mesh displaces its structure, that is corrected in the same way."}, "structure": {"cell": {"a": 6.367, "b": 6.851, "c": 4.368}, "sites": [["Y", "4c", 0.1313, 0.25, 0.0619], ["F", "4c", 0.4774, 0.25, 0.9118], ["F", "8d", 0.165, 0.5633, 0.8794]], "relaxed_in": "r²SCANh", "starting_structure": "a measured one from the Crystallography Open Database", "before_relaxation": {"space_group": "Pnma", "cell": {"a": 6.353, "b": 6.85, "c": 4.393}, "sites": [["Y", "4c", 0.134, 0.25, 0.059], ["F", "4c", 0.472, 0.25, 0.899], ["F", "8d", 0.165, 0.56, 0.863]]}}, "values": {"volume_Å3_per_atom": 11.91, "density_g_per_cm3": 5.09, "formation_energy_eV_per_atom": -4.537, "band_gap_eV": 9.87, "least_direct_gap_eV": 9.87, "magnetic_order": "none"}, "measured": ["Measured at an unlisted temperature: a = 6.353 Å, b = 6.850 Å and c = 4.393 Å (Zalkin and Templeton, Journal of the American Chemical Society 75, 2453, 1953; COD 4124705). The relaxed volume is 0.3% smaller. In the measured cell, the relaxed fractional coordinates put every atom within 0.08 Å of its measured place."], "notes_on_the_results": {"notes": ["Relaxed YF₃: space group Pnma, 16 atoms in the primitive cell, 11.91 Å³ per atom, 5.09 g/cm³", "Neighbours: Y has 9 F (5 at 2.29, 3 at 2.30 and 1 at 2.50 Å). F1 has 3 Y (1 at 2.29, 1 at 2.30 and 1 at 2.50 Å). F2 has 3 Y (2 at 2.29 and 1 at 2.30 Å). The shortest Y–Y distance is 3.58 Å.", "Formation energy: −4.537 eV per atom, from hcp Y (space group P6_3/mmc, ferromagnetic in the lowest state that our search found in r²SCANh, unlike the real metal; the moments lower it by about 75 meV per atom) and F₂ molecules.", "Magnetism: no moments.", "r²SCAN had relaxed the crystal to 11.97 Å³ per atom.", "Band gap (r²SCANh): 9.87 eV, direct, at a point near k = (0, 0, 0.48). On this structure r²SCAN's gap is 8.70 eV, and direct. Here k is in the reciprocal axes of the conventional cell."]}, "run_times": {"this_calculation": ["r²SCAN single point, 4 runs (16 atoms): from 6 s (48 k-points, spin-polarised) to 17 s (192 k-points) on 4 vCPUs, summing to 44 s.", "r²SCAN relaxation (16 atoms, 48 k-points, 5 steps): 7 s on 4 vCPUs (AMD EPYC).", "r²SCANh relaxation (16 atoms, 16 k-points, 4 steps): 19 s on 16 vCPUs (AMD EPYC).", "r²SCAN single point with band energies (16 atoms, 48 k-points, bands at 87 k-points): 5 s on 16 vCPUs (AMD EPYC).", "r²SCAN single point with band energies, 2 runs (16 atoms, 48 k-points): 8 s (bands at 10 k-points) and 10 s (bands at 22 k-points) on 4 vCPUs (Intel Xeon).", "r²SCANh single point with band energies (16 atoms, 45 k-points, bands at 2 k-points): 10 s on 16 vCPUs (AMD EPYC).", "Together these used 14 vCPU-minutes."]}}